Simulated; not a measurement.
{"formula": "Zn2SiO5", "space_group": "Imm2", "property": "dielectric response", "method": {"name": "r²SCAN perturbation theory, at 0 K", "program": "dft", "known_error": "In our tests against measurements, in r²SCAN, electronic permittivities of main-group and closed-shell compounds were typically 4% too high (65 crystals), and static ones under 20 were 4% off (85, mostly measured at room temperature)."}, "notes": ["The indices and the reflectance, at normal incidence, hold well below the gap and above the vibrations, and the polarisability is by Clausius and Mossotti's relation. A single permittivity is a mean over directions, and the single index and the reflectance follow from the mean electronic permittivity. The principal indices are listed lowest first, and the birefringence is their spread.", "Tensors have x along a and y in the plane of a and b, and a Born tensor is that of the atom at its site's listed position, with a row for each direction of the field. An element's sites are numbered in the structure's order.", "The listed frequencies are harmonic, at Γ and transverse, with each degenerate set given once. Stability away from Γ wasn't calculated.", "The static permittivity is for a cell that keeps its shape, so it leaves out any part from a piezoelectric strain.", "The remaining notes are on the crystal's structure and ground state.", "The gap in r²SCAN is typically 20 to 30% too narrow, by our tests."], "values": {"static_permittivity": 5.58, "electronic_permittivity": 2.75, "ionic_permittivity": 2.83, "refractive_index": 1.66, "principal_refractive_indices": [1.631, 1.636, 1.708], "birefringence": 0.077, "reflectance_below_the_gap": 0.061, "electronic_polarisability_Å3_per_formula_unit": 9.55, "static_permittivity_tensor": [[5.91, 0, 0], [0, 5.41, 0], [0, 0, 5.41]], "electronic_permittivity_tensor": [[2.92, 0, 0], [0, 2.68, 0], [0, 0, 2.66]], "born_charges_e": [{"site": "Zn", "mean": 2.09, "tensor": [[2.09, -0.07, -0.03], [0.05, 2.1, 0.01], [0.04, -0.04, 2.08]]}, {"site": "Si", "mean": 3.08, "tensor": [[2.94, 0, 0], [0, 3.14, -0.12], [0, -0.21, 3.15]]}, {"site": "O1", "mean": -1.85, "tensor": [[-1.11, 0, 0], [0, -3.11, 0], [0, 0, -1.34]]}, {"site": "O2", "mean": 0.31, "tensor": [[1.34, 0, 0], [0, -0.25, 0], [0, 0, -0.17]]}, {"site": "O3", "mean": -1.17, "tensor": [[-1.69, 0, -0.55], [0, -1.3, 0], [0.11, 0, -0.51]]}, {"site": "O4", "mean": -1.8, "tensor": [[-1.95, 0, 0], [0, -1.09, -0.03], [0, 0.03, -2.37]]}, {"site": "O5", "mean": -1.76, "tensor": [[-1.79, -0.51, 0.4], [-0.55, -1.63, -0.07], [0.33, -0.14, -1.84]]}], "infrared_active_frequencies_cm-1": [102, 128, 134, 155, 163, 172, 173, 200, 200, 214, 225, 227, 236, 279, 302, 304, 333, 359, 423, 430, 478, 502, 533, 553, 567, 573, 608, 682, 692, 862, 894, 930, 935, 945, 950, 1077], "permittivity_that_each_adds": [0.0, 0.17, 0.18, 0.0, 0.13, 0.0, 0.04, 0.15, 0.03, 0.0, 0.0, 0.13, 0.38, 0.4, 0.1, 0.06, 0.0, 0.0, 0.03, 0.13, 0.02, 0.08, 0.04, 0.07, 0.01, 0.17, 0.07, 0.03, 0.03, 0.05, 0.0, 0.08, 0.12, 0.03, 0.05, 0.04], "other_optical_frequencies_cm-1": [105, 120, 139, 165, 376, 502, 520, 572, 984], "highest_polar_longitudinal_frequency_cm-1": 1113}, "structure": {"cell": {"a": 7.686, "b": 11.125, "c": 5.078}, "sites": [["Zn", "8e", 0.2222, 0.1541, 0], ["Si", "4d", 0, 0.1376, 0.488], ["O", "2a", 0, 0, 0.3782], ["O", "2b", 0, 0.5, 0.629], ["O", "4c", 0.3471, 0, 0.9613], ["O", "4d", 0, 0.1431, 0.8072], ["O", "8e", 0.1733, 0.1996, 0.3665]], "relaxed_in": "r²SCAN", "starting_structure": "a calculated one from the Alexandria database"}, "ground_state": {"method": "r²SCAN", "program": "dft", "energy_above_hull_meV_per_atom": 115, "magnetic_order": "none"}, "notes_on_the_results": {"notes": ["Of the 2.83 that the ions add to the mean permittivity, 0.40 comes from the vibration at 279 cm⁻¹ (kinetic energy 50% O, 39% Zn and 11% Si) and 0.38 from that at 236 cm⁻¹ (55% O and 39% Zn). The lowest vibration that adds 0.1 or more is at 128 cm⁻¹ (60% Zn, 28% O and 12% Si), and adds 0.17. The polar vibrations' mean frequency, weighted by what each adds and taken over inverse squares, is 237 cm⁻¹.", "The lowest optical vibration's kinetic energy is 58% Zn and 40% O, and the highest one's 82% O and 18% Si."]}, "run_times": {"this_property": ["r²SCAN DFPT Γ-point phonons, permittivity and Born charges with their ground state (16 atoms, 72 k-points, further k-points of its own for the field's response): 39 s on 16 vCPUs (AMD EPYC)."]}}